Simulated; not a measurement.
{"formula": "Mg2B2O5", "space_group": "P-1", "property": "point defect", "of": {"defect": "Mg vacancy", "site": ["Mg", "2i", 0.2657, 0.6271, 0.8973]}, "method": {"name": "r²SCAN supercell at one k-point, searched from several starting structures in PBEsol, corrected for its size, and set against HSE06's band edges", "program": "VASP 6.6.1, with our DFT code for the band edges and the permittivity, and pydefect 0.10.1 for the correction", "known_error": "This sort of defect wasn't checked systematically, but donors' levels deeper than 0.1 eV were 0.4 eV from measured ones on average, and anion vacancies' 0.6 eV, and localised holes were up to 0.8 eV too deep; formation energies were 0.5 eV off for Schottky and Frenkel pairs, nearly all in halides, and a like calculation of neutral oxygen vacancies was 0.8 eV off."}, "notes": ["At a charge of 0 or above, the vacancy's holes can bond the anions around it in many ways. So further starting structures brought those anions together, or moved one towards the empty site. The most promising new structures, if any, were also relaxed in r²SCAN, and count where it finds them clearly lower. A still lower one isn't ruled out.", "The remaining notes are on the crystal's structure and ground state.", "The gap in r²SCAN is typically 20 to 30% too narrow, by our tests."], "caution": "Some of these results are doubtful; see the notes after them.", "values": {"host_band_gap_eV": 7.17, "stable_charges": [0, -1, -2], "further_charges_may_be_stable": true, "transition_levels": [{"charges": "0/-1", "above_valence_band_eV": null, "below_conduction_band_eV": null}, {"charges": "-1/-2", "above_valence_band_eV": 2.65, "below_conduction_band_eV": 4.52, "kind": "hole localised at the defect"}], "formation_energy_with_fermi_level_at_valence_band_top_eV": {"+3": 4.83, "+2": 4.89, "0": null, "-1": 5.5, "-2": 8.16}, "formation_energy_with_fermi_level_in_mid_gap_eV": 0.98, "growth_for_these_energies": {"favours_the_defect": "most", "chemical_potentials_from_elements_at_0_K_eV": {"Mg": -5.22}, "in_equilibrium_with": ["O₂ gas at 1000 K and 1 bar", "solid MgB₄O₇ from the Materials Project"]}, "opposite_growth": {"chemical_potentials_from_elements_at_0_K_eV": {"Mg": -1.67}, "in_equilibrium_with": ["solid Mg₃(BO₃)₂ from the Materials Project", "solid B₆O from the Materials Project"], "adds_to_formation_energy_eV": 3.55}, "unpaired_electrons": {"-1": 1, "-2": 0}, "capture_of_a_carrier": {"charge_before": -1, "captures": "electron", "zero_phonon_line_eV": 4.52, "relaxation_energy_eV": 1.4, "mean_phonon_energy_meV": 94, "huang_rhys_factor": 14.9, "classical_barrier_to_nonradiative_capture_eV": 1.74, "emission_peak_if_radiative_eV": 3.12, "emission_width_at_300_K_eV": 0.88}}, "structure": {"cell": {"a": 3.111, "b": 6.162, "c": 9.202, "alpha": 104.43, "beta": 90.26, "gamma": 92.08}, "sites": [["Mg", "2i", 0.2313, 0.2098, 0.3543], ["Mg", "2i", 0.2657, 0.6271, 0.8973], ["B", "2i", 0.1644, 0.1205, 0.8308], ["B", "2i", 0.1995, 0.6817, 0.3569], ["O", "2i", 0.0632, 0.8618, 0.3001], ["O", "2i", 0.2357, 0.3042, 0.9466], ["O", "2i", 0.2416, 0.4775, 0.2583], ["O", "2i", 0.2708, 0.7249, 0.5053], ["O", "2i", 0.2771, 0.9069, 0.8197]], "relaxed_in": "r²SCAN", "starting_structure": "a measured one from the Crystallography Open Database"}, "ground_state": {"method": "r²SCAN", "program": "our DFT code", "energy_above_hull_meV_per_atom": 0, "magnetic_order": "none"}, "notes_on_the_results": {"notes": ["Charges from +4 to −2 were calculated, in a supercell of 108 atoms whose images lie 10.3 Å apart. There, at one mean-value k-point, away from Γ, VASP relaxed 60 defect structures with PBEsol, and then, with r²SCAN, the best at each charge that the defect held. A relaxation stops, often at its first step in the second functional, once it is predicted to gain under 4 meV more in the first or 8 meV in the second, and that gain is counted. One that runs out of steps may have up to 50 meV left. The size correction (after Kumagai and Oba) uses a static permittivity of 6.2 to 7.3 by axis. Of two sites it is on the one that is lowest at a charge of −2, by 0.26 eV in PBEsol. Its other charges were started only there, and on another site its levels may differ.", "Aligned by the mean electrostatic potential, HSE06's valence-band top lies 0.91 eV below r²SCAN's, and its conduction-band bottom 0.25 eV above r²SCAN's, whose gap is 6.02 eV with the supercell's settings. Unless it is said below, a deep level stays put while those edges move, so its depth changes by that edge's shift.", "The level (0/−1) isn't given: a further hole may well be held like the one before it, but this method can't show how deeply. At the level (−1/−2) the hole is localised on a pair of O that were 2.38 Å apart. Its energy is taken from the orbital that it empties, in the distorted cell with that orbital filled, since r²SCAN would spread it out, and moves with the valence-band top from r²SCAN to HSE06.", "At a charge of −2, its 6 nearest O (at first 2.02 to 2.15 Å away) move about 0.2 Å outwards. At a charge of +2, one O atom nearby moves 2.0 Å, into the empty site, and then has 2 O at 1.45 to 1.50 Å. At a charge of +3, with one unpaired electron and 90% of the atoms' spin on three O, one O atom nearby moves 1.8 Å towards the site, and then has 1 O at 1.21 Å. At a charge of −1 the defect has the localised hole. It is shared by two O, which close from 2.38 to 2.21 Å and hold 52% and 41% of its orbital.", "At a charge of −1 the defect can capture an electron from the conduction-band bottom, which frees 4.52 eV. The atoms then move, by 1.6 amu^½ Å in mass-weighted distance, and give 1.40 eV to phonons, so the emission peaks at 3.12 eV. Of that relaxation, 0.38 eV is the correction for the cell's size, mostly for the ions' polarisation beyond it. The motion and its forces are only those within the cell. By the forces that set off that motion, the phonons' mean energy is 94 meV, and so the Huang–Rhys factor is 15. That makes the band 0.86 eV wide at half its height in the cold, and 0.88 eV at 300 K. The two states' parabolas cross 1.7 eV up, which is the classical barrier to capture without light. Any error in HSE06's gap passes into these energies. Stiff modes rule the phonons' mean energy, so the Huang–Rhys factor is a lower bound. The electron is taken from its band's edge, though by this method it first traps itself in this crystal, by 1.06 eV, which would lower the zero-phonon line by as much. In our tests in GaN, this method's emission peaks were 0.15 to 0.9 eV too low.", "These further numbers aren't settled. A state at a charge of 0 isn't counted, since this method can't put a further, loosely held hole on the same footing as the trapped first one. If it is counted, then by r²SCAN's own states, at +4, +3, +2, +1, 0, −1 and −2, without the trapped one, (+3/0) lies 0.06 eV above the valence-band top, and (0/−1) lies 1.27 eV above the valence-band top.", "By this method a hole also traps itself in the perfect crystal, by 1.12 eV, so no more than the rest of its depth binds it to the defect. Whether a charge more positive than 0 is stable isn't known, since that turns on an energy that this method can't give.", "These numbers aren't settled, and are only for information. With the Fermi level at the valence-band top, the formation energy came out at 5.51 eV at a charge of +1 and 5.25 eV or less at 0. A bound isn't a run's energy, but that of the next charge with a weakly bound carrier added. Counted from the valence-band top, the runs put the level (+3/+2) at 0.07 eV.", "O₂ is taken as no richer than at 1000 K and 1 bar, and all else is at 0 K. With the Fermi level less than 3.10 eV below the conduction-band bottom its energy is below zero, so it would form until it had pushed the Fermi level back.", "The size correction reaches 1.7 eV, so the energy at a charge of +3 is less sure. Only the nearest neighbours are listed, so longer bonds may be left out. HSE06 often makes so wide a gap too narrow, by a few tenths of an eV or, in the widest, by over 2 eV, so levels may lie further from one edge or both than is given, and one just inside the true gap may be missed. The edges' error also passes into the formation energies of charged states, and of those with a shallow or localised carrier."]}, "run_times": {"this_property": ["Our DFT code, r²SCAN single point (18 atoms, 60 k-points): 12 s on 4 vCPUs (AMD EPYC).", "Our DFT code, HSE06 single point with band energies (18 atoms, 30 k-points, bands at 1 k-point): 47 s on 16 vCPUs (AMD EPYC).", "Our DFT code, r²SCAN single point with band energies (18 atoms, 120 k-points, bands at 4 k-points): 9 s on 16 vCPUs (AMD EPYC).", "Our DFT code, r²SCAN DFPT Γ-point phonons, permittivity and Born charges with their ground state (18 atoms, 60 k-points, further k-points of its own for the field's response): 32 s on 16 vCPUs (AMD EPYC).", "pydefect, finite-size charge corrections, 56 runs: 2 to 8 s each on 4 vCPUs (AMD EPYC), summing to 2.8 min.", "Its runs, timed or not, include those on the perfect crystal, and any on an element, but not those behind its hull of competing phases."]}}